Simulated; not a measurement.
{"series": "H as an interstitial at the interfaces of IrAl (CsCl type)", "what_changes": "the other material or the faces that meet", "about": "These values are gathered from the members' own records, and the series may have further members that aren't given here. A pair of members is compared in the methods that have both. The methods disagree on it if two put it in opposite orders, each by more than any stated margin, and it's otherwise too close to tell if one is within that margin. Signs are counted likewise. A percentage is null where the mean size is within the margin. Agreement between methods doesn't show that they're right.", "quantities": [{"quantity": "segregation energy, in eV: the guest's lowest form at the interface less its lowest in the bulk, so negative where it's bound", "methods_and_checks": ["r²SCAN relaxations, from a learned potential's search, with the other methods as single points on those structures, scaled to their own lattices. They're at 0 K, with one guest in a small periodic cell. A guest is kept to its named sort of site, in the bulk too, though it may prefer another. In our tests on 6 cases at interfaces, twice the area moved the lowest segregation energy by 0.04 eV on average (8% of the mean size, and at most 0.11 eV), and the change in the work of separation by 0.07 eV on average (8% of the mean size, and at most 0.18 eV). Harder searches on other potentials found a form over 0.05 eV lower, in the bulk or at the interface, in none of 20 random cases, and on the faces in 4 of 20. None of those tests had a compound wire or SiO2. An added guest in a conducting compound has many forms. Too few measurements could be compared to pass or fail our segregation energies at interfaces. Against the only one, a loosely measured enthalpy at Al's interface with Al₂O₃, r²SCAN bound the guest too weakly, by 57% of the measured size."], "members": [{"member": "coincidence interface of IrAl(110) with Ta-terminated WC-type TaN(0001)", "r²SCAN": -1.64, "PBEsol": -1.51, "RPBE": -1.42}, {"member": "metastable form of the coincidence interface of IrAl(110) with O-terminated α-quartz SiO2(0001)", "note": "The clean interface is only metastable. In r²SCAN, at the interface, the cell without the guest is magnetic, which may be an artefact.", "r²SCAN": -2.69, "PBEsol": -2.46, "RPBE": -2.35}, {"member": "coincidence interface of IrAl(110) with O-terminated α-quartz SiO2(0001)", "note": "In r²SCAN, at the interface, the cell without the guest is magnetic, which may be an artefact.", "r²SCAN": -2.73, "PBEsol": -2.48, "RPBE": -2.38}], "agreement": {"margin": 0.05, "all methods": {"on_each_member's_sign": {"agree": 3, "disagree": 0}, "on_each_pair's_order": {"agree": 2, "disagree": 0, "too_close_to_tell": 1}}, "PBEsol against r²SCAN": {"on_each_member's_sign": {"agree": 3, "disagree": 0}, "on_each_pair's_order": {"agree": 2, "disagree": 0, "too_close_to_tell": 1}, "mean_difference": 0.203, "mean_absolute_difference_as_percent_of_the_mean_size": 8.6, "mean_absolute_difference_in_changes_between_members_as_percent_of_their_mean_size": 11.0}, "RPBE against r²SCAN": {"on_each_member's_sign": {"agree": 3, "disagree": 0}, "on_each_pair's_order": {"agree": 2, "disagree": 0, "too_close_to_tell": 1}, "mean_difference": 0.303, "mean_absolute_difference_as_percent_of_the_mean_size": 12.9, "mean_absolute_difference_in_changes_between_members_as_percent_of_their_mean_size": 11.9}}}, {"quantity": "change in the ideal work of separation, in eV for each guest, when the interface is parted into two free faces, with the guest on the face of the wire", "methods_and_checks": ["r²SCAN relaxations, from a learned potential's search, with the other methods as single points on those structures, scaled to their own lattices. They're at 0 K, with one guest in a small periodic cell. A guest is kept to its named sort of site, in the bulk too, though it may prefer another. In our tests on 6 cases at interfaces, twice the area moved the lowest segregation energy by 0.04 eV on average (8% of the mean size, and at most 0.11 eV), and the change in the work of separation by 0.07 eV on average (8% of the mean size, and at most 0.18 eV). Harder searches on other potentials found a form over 0.05 eV lower, in the bulk or at the interface, in none of 20 random cases, and on the faces in 4 of 20. None of those tests had a compound wire or SiO2. An added guest in a conducting compound has many forms. This sort missed its lab check, of the sign of a guest's effect on adhesion. With the guest in the lowest form that counted on either face, r²SCAN (in some cases r²SCAN+rVV10) had the right sign in 12 of 13 cases where it lowers a measured adhesion, and in 6 of 11 where it raises one (3 of 11 before we found values on oxides' faces unsound, and stopped counting them). With the guest kept on the wire's face those were 9 of 13 and 9 of 11. Most of the measurements are loose, and a bare face can be far more reactive than a real one."], "members": [{"member": "coincidence interface of IrAl(110) with Ta-terminated WC-type TaN(0001)", "note": "In r²SCAN, on the faces, the cell without the guest is magnetic, which may be an artefact. The clean IrAl parts more easily within itself, so this isn't where the joint would break, and its own atoms may also gain by staying on the other face.", "r²SCAN": -0.81, "PBEsol": -0.74, "RPBE": -0.76}, {"member": "metastable form of the coincidence interface of IrAl(110) with O-terminated α-quartz SiO2(0001)", "note": "The clean interface is only metastable. In r²SCAN, at the interface, the cell without the guest is magnetic, which may be an artefact. Relaxed again without the guest, the host of the form on the IrAl ends in another form, 1.84 eV below the clean parted cell in r²SCAN. The guest's energies there count from that host. If it takes that form only once the guest has gone, they're too high by as much. In r²SCAN, on the faces, the cell without the guest is magnetic, which may be an artefact. The clean IrAl parts more easily within itself, so this isn't where the joint would break, and its own atoms may also gain by staying on the other face. So its faces are metastable, and the value of a guest that disturbs them is unsure by up to about 3.0 eV. The bare oxygen-rich face is far more reactive than a real one, and the lowest way of pairing its oxygens wasn't searched for.", "r²SCAN": -0.14, "PBEsol": -0.09, "RPBE": -0.14}, {"member": "coincidence interface of IrAl(110) with O-terminated α-quartz SiO2(0001)", "note": "In r²SCAN, at the interface, the cell without the guest is magnetic, which may be an artefact. Relaxed again without the guest, the host of the form on the IrAl ends in another form, 0.84 eV below the clean parted cell in r²SCAN. The guest's energies there count from that host. If it takes that form only once the guest has gone, they're too high by as much. The clean IrAl parts more easily within itself, so this isn't where the joint would break, and its own atoms may also gain by staying on the other face. So its faces are metastable, and the value of a guest that disturbs them is unsure by up to about 1.8 eV. The bare oxygen-rich face is far more reactive than a real one, and the lowest way of pairing its oxygens wasn't searched for.", "r²SCAN": 0.16, "PBEsol": 0.14, "RPBE": 0.1}], "agreement": {"margin": 0.05, "all methods": {"on_each_member's_sign": {"agree": 3, "disagree": 0}, "on_each_pair's_order": {"agree": 3, "disagree": 0}}, "PBEsol against r²SCAN": {"on_each_member's_sign": {"agree": 3, "disagree": 0}, "on_each_pair's_order": {"agree": 3, "disagree": 0}, "mean_difference": 0.0333, "mean_absolute_difference_as_percent_of_the_mean_size": 12.6, "mean_absolute_difference_in_changes_between_members_as_percent_of_their_mean_size": 9.3}, "RPBE against r²SCAN": {"on_each_member's_sign": {"agree": 3, "disagree": 0}, "on_each_pair's_order": {"agree": 3, "disagree": 0}, "mean_difference": -0.00333, "mean_absolute_difference_as_percent_of_the_mean_size": 9.9, "mean_absolute_difference_in_changes_between_members_as_percent_of_their_mean_size": 11.3}}}]}